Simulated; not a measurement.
{"formula": "Ag3InAl2Se6", "space_group": "I-4", "property": "piezoelectric response", "method": {"name": "r²SCAN+rVV10, from the Berry phases and stresses of strained cells, the Born charges and the vibrations at Γ, at 0 K, with the response to a field in r²SCAN", "program": "dft", "known_error": "In our tests of r²SCAN on three crystals like wurtzite, d₃₃ was 2 to 20% from the measured one, and a soft crystal's coefficients, or those whose electrons' and atoms' parts largely cancel, can be much further off."}, "notes": ["The coefficients are the independent ones of one domain, in Voigt's notation, with x along a and y in the plane of a and b. e is for a held strain, and d for a free crystal.", "The remaining notes are on the crystal's structure and ground state.", "r²SCAN+rVV10 puts Cu's and Ag's filled d levels too high, so such a compound's gap is typically 0.6 to 1.1 eV too narrow, and can close."], "caution": "Some of these results are doubtful; see the notes after them.", "structure": {"cell": {"a": 6.024, "c": 33.53}, "sites": [["Ag", "2a", 0, 0, 0], ["Ag", "2c", 0, 0.5, 0.25], ["Ag", "4e", 0, 0, 0.3365], ["Ag", "4f", 0, 0.5, 0.5792], ["In", "4e", 0, 0, 0.166], ["Al", "2b", 0, 0, 0.5], ["Al", "2d", 0, 0.5, 0.75], ["Al", "4f", 0, 0.5, 0.0804], ["Se", "8g", 0.2134, 0.2517, 0.4601], ["Se", "8g", 0.2269, 0.2609, 0.12], ["Se", "8g", 0.2319, 0.2677, 0.7902]], "relaxed_in": "r²SCAN+rVV10", "starting_structure": "a guess, made by putting other elements into another crystal's structure, and relaxing or resizing it with learned potentials"}, "values": {"largest_longitudinal_e_C_per_m2": 0.31, "largest_longitudinal_d_pC_per_N": 9.0, "largest_shear_d_pC_per_N": 20.5, "size_of_hydrostatic_d_pC_per_N": 0.0, "largest_longitudinal_g_mV_m_per_N": 105, "largest_thickness_coupling_k2_percent": 1.4, "largest_shear_thickness_coupling_k2_percent": null, "largest_clamped_film_e31f_C_per_m2": 0.39, "largest_harvesting_figure_GPa": 1.9, "e_C_per_m2": {"e14": -0.33, "e15": 0.01, "e31": 0.02, "e36": -0.14}, "d_pC_per_N": {"d14": -20.5, "d15": 0.7, "d31": 0.9, "d36": -5.9}, "elastic_constants_GPa": {"C11": 74.9, "C12": 52.8, "C13": 52.8, "C33": 67.0, "C44": 16.2, "C66": 22.9, "C16": 0.3}}, "ground_state": {"method": "r²SCAN+rVV10", "program": "dft", "energy_above_hull_meV_per_atom": 1, "magnetic_order": "none"}, "notes_on_the_results": {"notes": ["The longitudinal e is largest in size along (x, y, z) = (0.58, 0.58, 0.58), at −0.31 C/m². Of that, +0.65 comes from the electrons with the atoms held, and −0.96 from the atoms' shifts.", "A plate's most nearly longitudinal thickness vibration has a coupling k² of up to 1.4%, with the plate's normal along (x, y, z) = (0.55, 0.58, 0.60). Along it, the static permittivity with the cell held is 9.2, and the stiffness against stretching is 83 GPa. A shear thickness vibration's k² is too unsure to count as a result, since a small error in the forces would change it by more than a quarter.", "In a film that its substrate holds in the plane, the transverse coefficient e₃₁,f, which is the charge on its faces for a stretch in the plane, is up to 0.39 C/m² in size, with the film's normal along (x, y, z) = (0.53, 0.59, 0.61). With that normal, e₃₁,f is +0.39 C/m² for a stretch along (x, y, z) = (−0.51, −0.35, 0.78), against +0.27 for one across that. Of the +0.39, −0.66 comes from the electrons with the atoms held, and +1.05 from the atoms' shifts. The harvesting figure e₃₁,f²/ε is up to 1.9 GPa, with the normal along (x, y, z) = (0.53, 0.59, 0.61), where the film's relative permittivity is 9.3.", "In size, the largest longitudinal d is 9.0 pC/N, along (x, y, z) = (0.56, 0.60, 0.58). The largest voltage coefficient g of a plate with electrodes on its faces, which is d over the free crystal's permittivity, both along its normal, is 105 mV m/N, along (x, y, z) = (0.55, 0.59, 0.59). The largest shear coefficient of any cut is 20.5 pC/N in size, with the field along a, and the shear in the plane normal to the field. The crystal isn't polar, so an equal pressure on all sides gives no polarisation.", "Those oversensitive figures came out as follows: the shear k² 7.7%.", "The lowest vibration at Γ, at 18 cm⁻¹, is too near zero to tell whether the crystal would distort."]}, "run_times": {"this_property": ["r²SCAN+rVV10 finite-difference Γ-point phonons with their ground state (24 atoms, 49 k-points): 15 min on 16 vCPUs (AMD EPYC).", "r²SCAN DFPT permittivity and Born charges with their ground state (24 atoms, 49 k-points, 200-point k-mesh for the density and further k-points of its own for the field's response): 12 min on 16 vCPUs (AMD EPYC).", "r²SCAN+rVV10 single point with Berry-phase polarisation, 5 runs (24 atoms, 6×6×6 k-mesh): 4.6 to 13 min each on 16 vCPUs (AMD EPYC), summing to 47 min.", "Together these used 20 vCPU-hours."]}}